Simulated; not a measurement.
{"formula": "Rh3Ir", "space_group": "Cmmm", "property": "band gap", "method": {"name": "HSE06, without phonons or spin–orbit coupling", "program": "dft", "known_error": "In our tests HSE06 closed several narrow gaps, of up to 0.3 eV, and an optical one of 0.75 eV. A zero can also be false where the real crystal has a lower symmetry."}, "values": {"band_gap_eV": 0.0, "band_gap_with_spin_orbit_eV": null}, "structure": {"cell": {"a": 5.387, "b": 7.627, "c": 2.693}, "sites": [["Rh", "2a", 0, 0, 0], ["Rh", "4f", 0.25, 0.25, 0.5], ["Ir", "2b", 0.5, 0, 0]], "relaxed_in": "r²SCAN", "starting_structure": "a calculated one from the Alexandria database"}, "ground_state": {"method": "r²SCAN", "program": "dft", "energy_above_hull_meV_per_atom": 6, "band_gap_eV": 0.0, "band_gap_with_spin_orbit_eV": 0.0, "magnetic_order": "none"}, "notes_on_the_results": {"notes": ["HSE06 with spin–orbit coupling wasn't run, since so plain a metal would have no gap with it either."]}, "run_times": {"this_property": ["HSE06 single point with band energies (4 atoms, 250 k-points, bands at 13 k-points): 17 s on 16 vCPUs (Intel Xeon)."]}}